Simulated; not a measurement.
{"formula": "KTlV2Br8", "space_group": "R-3", "property": "band gap", "method": {"name": "HSE06, without phonons or spin–orbit coupling, but for the values that name the coupling", "program": "dft", "known_error": "In our tests on 44 magnetic insulators of 3d metals, HSE06 missed the measured gap, mostly an edge of absorption, by 0.7 eV on average, and was usually too wide."}, "notes": ["Excitations within a partly filled d shell can absorb light far below this gap.", "That is with the moments along c, and is only an estimate, since a magnet's band edges may be other states in the two methods.", "Coordinates of k are in the reciprocal axes of the conventional cell.", "The remaining notes are on the crystal's structure and ground state.", "r²SCAN+U+rVV10 can choose the wrong magnetic order, or give one to a crystal that really has none."], "caution": "The crystal's structure or ground state is in some doubt; see the notes after the results.", "values": {"band_gap_eV": 3.3, "gap_type": "direct", "valence_top_at": "zone-boundary point k = (0.5, 0, 0.5)", "conduction_bottom_at": "zone-boundary point k = (0.5, 0, 0.5)", "least_direct_gap_eV": 3.3, "band_gap_with_spin_orbit_eV": 3.29, "sizes_of_the_largest_moments_within_atomic_spheres_μB": {"V": 1.75}}, "structure": {"cell": {"a": 7.066, "c": 28.214}, "sites": [["K", "3a", 0, 0, 0], ["Tl", "3b", 0, 0, 0.5], ["V", "6c", 0, 0, 0.242], ["Br", "6c", 0, 0, 0.1583], ["Br", "18f", 0.0132, 0.3964, 0.0643]], "relaxed_in": "r²SCAN+U+rVV10 (U = 1 eV on V)", "starting_structure": "a calculated one from the Alexandria database"}, "ground_state": {"method": "r²SCAN+U+rVV10", "program": "dft", "energy_above_hull_meV_per_atom": 91, "band_gap_eV": 2.15, "band_gap_with_spin_orbit_eV": 2.14, "magnetic_order": "antiferromagnetic", "kind_of_order_is_decided_in_this_method": false}, "notes_on_the_results": {"notes": ["The gap with spin–orbit coupling is HSE06's, less the 0.01 eV that the coupling takes from the gap in r²SCAN+U+rVV10 on this structure.", "The remaining notes are on the crystal's structure and ground state.", "The magnetic order is undecided, since the lowest states are too close to rank with confidence.", "The gap depends on the order: in r²SCAN+U+rVV10 and on the same k-points, another state, with a net moment of 4.0 μB per formula unit, has a gap that is 0.13 eV narrower."]}, "run_times": {"this_property": ["HSE06 single point with band energies (12 atoms, 25 k-points, bands at 3 k-points, spin-polarised): 68 s on 16 vCPUs (Intel Xeon)."]}}